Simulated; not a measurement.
{"formula": "Na2TlNpBr8", "space_group": "P2/m", "property": "magnetic ground state among collinear orders", "method": {"name": "r²SCAN+rVV10", "program": "dft", "known_error": "On compounds of Ce, Yb and the actinides in our tests, it told rightly whether a magnet has a net moment or is an antiferromagnet in 29 of 41, and gave moments to 30 of 43 that have no magnetic order."}, "notes": ["The moments are spins alone, and a site's is that within a sphere whose radius is about 0.4 of its atom's shortest bond.", "A label such as Br1 counts that element's sites, in the structure's order.", "The values with spin–orbit coupling rest on a further run, with no atom moved and the spins started along c. All the others leave it out. A small change in an actinide's spin doesn't show that the coupling matters little.", "A partly filled 5f shell has several states in r²SCAN, and a calculation can end in one that is up to 0.1 eV per atom above the lowest, with another gap and another ranking of the magnetic orders.", "The moments on neptunium are the spins alone, without the orbital moment, which opposes the spin and is usually as large or larger. The real moments on neptunium, and their order, may be quite different, or they may vanish.", "r²SCAN+rVV10 can give a metal moments that are too large, or that the real one lacks, and can choose the wrong order."], "caution": "Some of these results are doubtful; see the notes after them.", "values": {"magnetic_order": "antiferromagnetic", "kind_of_order_is_decided_in_this_method": false, "net_moment_μB_per_formula_unit": 0.0, "site_moments_μB": {"Tl": [0.06, -0.06], "Np": [2.98, -2.98], "Br1": [0.06, -0.06]}, "with_spin_orbit": {"sizes_of_spin_moments_μB": {"Np": 2.82}}, "without_it_on_the_same_k_points": {"sizes_of_spin_moments_μB": {"Np": 2.98}}, "list_of_orders": [{"order": "the ground state's order (spins opposed in none of the Np–Np pairs at 6.45 Å, all at 6.76 Å and none at 9.04 Å)", "energy_meV_per_magnetic_atom": -10.5}, {"order": "spins opposed in all of the Np–Np pairs at 6.45 Å, none at 6.76 Å and none at 9.04 Å", "energy_meV_per_magnetic_atom": -4.2}, {"order": "spins opposed in all of the Np–Np pairs at 6.45 Å, all at 6.76 Å and none at 9.04 Å", "energy_meV_per_magnetic_atom": -0.3}, {"order": "parallel spins", "energy_meV_per_magnetic_atom": 0}]}, "structure": {"cell": {"a": 6.445, "b": 9.044, "c": 6.763, "beta": 93.36}, "sites": [["Na", "2i", 0, 0.254, 0], ["Tl", "1g", 0.5, 0, 0.5], ["Np", "1h", 0.5, 0.5, 0.5], ["Br", "2m", 0.2085, 0, 0.1709], ["Br", "2n", 0.2471, 0.5, 0.159], ["Br", "4o", 0.2641, 0.2769, 0.6558]], "relaxed_in": "r²SCAN+rVV10", "starting_structure": "a calculated one from the Alexandria database"}, "ground_state": {"method": "r²SCAN+rVV10", "program": "dft", "energy_above_hull_meV_per_atom": 54}, "notes_on_the_results": {"notes": ["By their coarse meshes of k-points, the list's energies can be several meV off.", "The magnetic order is undecided, since the lowest states are too close to rank with confidence. One of them has a net moment of 3.0 μB per formula unit, and the values are for another. Spins are parallel out to 6.45 Å, and opposed in all of the Np–Np pairs at 6.76 Å and in none at 9.04 Å. The spins form alternating (001) layers, 6.8 Å apart. With its spins parallel, the net moment is 3.01 μB per formula unit, which counts the spin outside the spheres too.", "This is the lowest state found from nine collinear starts. The list's distances and energies, per Np, are from rougher runs with fewer k-points, on the structure relaxed from parallel spins. With the full k-points, and relaxed only where that promised a gain, this state lies 1.1 meV per Np below parallel spins. Relaxing this order promised next to no gain, so its structure is the one to which the parallel start relaxed. The list leaves out further states, from +3.3 up.", "r²SCAN puts the filled 5f levels of neptunium too high and the empty ones too low, which can close a gap. Such salts are usually insulators, so the real crystal may well have a gap."]}}